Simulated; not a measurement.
{"material": "AlN with Sr on 25% of the cation sites and Ti on 25% of the cation sites, stress-free", "series": ["AlN with 12 X on cation sites and 12 Ti on cation sites, in a cell of 48 formula units, stress-free: the element X changes", "AlN with n Sr on cation sites and n Ti on cation sites, in a cell of 48 formula units, stress-free: the number n changes", "AlN with 12 Sr on cation sites and 12 X on cation sites, in a cell of 48 formula units, stress-free: the element X changes"], "method": "Plane-wave PAW DFT in our DFT code, with static nuclei, in a neutral periodic cell of 48 formula units, Al24Sr12Ti12N48. Structures were searched with the learned potential PET-MAD, which also proposed the steps, and relaxed on r²SCAN+rVV10's forces at the k-point (¼, ¼, ¼). Values in r²SCAN, PBEsol and LDA are each relaxed again in that functional, on its own lattice, and HSE06's are single points on the r²SCAN+rVV10 structures. Energies, gaps and charges are taken on four k-points that include Γ, after a search for lower electronic states, which also tries spin in the main method, and in the others if the gap is narrow. A gap is between the last filled and the first empty level there, a defect's included. The smooth cutoff is centred at 570 eV, or 510 eV in HSE06. The cell's size and c/a are free, and it keeps its hexagonal or cubic shape. The cations are in one fixed quasi-random arrangement. Coordinations are Hoppe's effective ones, with their weighted bond lengths. The layered structure is the wurtzite's own cell, relaxed with each column's mean buckling held at zero, so it needn't be a minimum. Rock salt and zinc blende have a quasi-random arrangement of their own. Two cells' levels are lined up by the mean electrostatic potential at their N atoms. There is no vibrational, surface or interface energy.", "known_errors": ["The checks against measurements give mean differences, for r²SCAN+rVV10 unless another method is named. Our marks were set beforehand. A value's is in brackets, and changes between compositions or stresses have to be within 50% of their size, with 80% going the right way.", "The lattice constant a, against AlScN and GaScN films: 0.8% off on 13 values (mark 1%); the changes are 31% off; 9 of 9 go the right way. This met our marks.", "The ratio c/a, against AlScN, AlBN, GaScN and ZnMgO films: 0.9% off on 20 values (mark 1.5%); the changes are 33% off; 12 of 12 go the right way. This met our marks.", "The HSE06 gap, against AlScN, AlBN, AlYN and ZnMgO films: 12% off on 13 values (mark 10%); the changes are 39% off; 7 of 8 go the right way. This missed our marks.", "The dopant's share past which rock salt is lower than wurtzite, against where it first appears in films: 33% off on 4 values (mark 25%). This missed our marks. It's 49% against 35 to 40% in AlScN, 37% against 58% in ZnMgO, and 19% against 30% in AlCrN.", "Other dopants weren't checked, nor the effects of vacancies or strain.", "VASP's r²SCAN+rVV10 differs by 1% on 7 energies (of 339 meV per formula unit on average).", "In undoped crystals, on 33 energies (of 350 meV per formula unit on average), the differences from the RPA are 3% for r²SCAN+rVV10, 5% for r²SCAN, 9% for PBEsol, 6% for LDA and 4% for HSE06.", "A doped cell's stress-free phases are searched twice, the second time harder. So a lower form may remain.", "Another quasi-random arrangement of the dopants changed 36 energies between phases by 5% on average, and 27 meV per formula unit at most."], "energy_over_the_wurtzite_phase_meV_per_formula_unit": {"layered hexagonal (held flat)": {"r²SCAN+rVV10": 259.7, "r²SCAN": 266.4, "PBEsol": 219.8, "LDA": 215.7, "HSE06": 262.6, "methods_agree_on_the_sign": "yes"}}, "lowest_of_these": {"r²SCAN+rVV10": "wurtzite", "r²SCAN": "wurtzite", "PBEsol": "wurtzite", "LDA": "wurtzite", "HSE06": "wurtzite"}, "changes": {"from": "AlN, stress-free", "the layered hexagonal (held flat) phase's energy over the wurtzite phase's, in meV per formula unit": {"r²SCAN+rVV10": 42.3, "r²SCAN": 39.0, "PBEsol": 35.1, "LDA": 34.5, "HSE06": 46.7, "methods_agree_on_the_sign": "yes"}, "the wurtzite phase's gap, in eV": {"r²SCAN+rVV10": -3.38, "r²SCAN": -3.38, "PBEsol": -2.85, "LDA": -3.2, "HSE06": -3.28, "methods_agree_on_the_sign": "yes"}, "the wurtzite phase's last filled and first empty levels, in eV": {"HSE06": [1.35, -1.94]}}, "phases": {"wurtzite": {"search": "PET-MAD relaxed 51 starts, of which 51 kept this phase, and r²SCAN+rVV10 refined 2.", "r²SCAN+rVV10": {"a_A": 3.373, "c_A": 5.233, "c_over_a": 1.551, "mean_u": 0.3917, "least_and_most_buckling_of_a_column_A": [0.06, 0.89], "volume_per_cation_site_A3": 25.78, "by_element": {"Al": {"coordination": 3.8, "bond_A": 1.913, "bader_charge_e": 2.48}, "Sr": {"coordination": 4.4, "bond_A": 2.472, "bader_charge_e": 1.44}, "Ti": {"coordination": 3.6, "bond_A": 1.917, "bader_charge_e": 1.98}, "N": {"coordination": 3.0, "bond_A": 1.919, "bader_charge_e": -2.09}}}, "r²SCAN": {"a_A": 3.38, "c_A": 5.249}, "PBEsol": {"a_A": 3.373, "c_A": 5.22}, "LDA": {"a_A": 3.345, "c_A": 5.168}, "gap_eV": {"r²SCAN+rVV10": 1.51, "r²SCAN": 1.52, "PBEsol": 1.26, "LDA": 1.22, "HSE06": 2.35}}, "layered hexagonal (held flat)": {"r²SCAN+rVV10": {"a_A": 3.568, "c_A": 4.559, "c_over_a": 1.278, "mean_u": 0.5, "least_and_most_buckling_of_a_column_A": [0.0, 0.0], "volume_per_cation_site_A3": 25.14, "by_element": {"Al": {"coordination": 3.9, "bond_A": 1.941, "bader_charge_e": 2.48}, "Sr": {"coordination": 4.7, "bond_A": 2.432, "bader_charge_e": 1.41}, "Ti": {"coordination": 3.9, "bond_A": 1.965, "bader_charge_e": 2.01}, "N": {"coordination": 3.2, "bond_A": 1.96, "bader_charge_e": -2.09}}}, "r²SCAN": {"a_A": 3.575, "c_A": 4.584}, "PBEsol": {"a_A": 3.573, "c_A": 4.516}, "LDA": {"a_A": 3.545, "c_A": 4.46}, "gap_eV": {"r²SCAN+rVV10": 0.9, "r²SCAN": 0.87, "PBEsol": 0.73, "LDA": 0.72, "HSE06": 1.62}, "last_filled_and_first_empty_levels'_shifts_from_the_wurtzite_phase_eV": {"HSE06": [0.23, -0.49]}}, "rock salt": {"search": "PET-MAD relaxed 27 starts, of which 0 kept this phase, and r²SCAN+rVV10 refined 2.", "not_found": "In r²SCAN+rVV10 it distorted past our own limit of 0.40 Å rms. It ended 0.55 Å rms from that lattice's sites. That end lies at +240.0 meV per formula unit from the wurtzite phase."}, "zinc blende": {"search": "PET-MAD relaxed 51 starts, of which 49 kept this phase, and r²SCAN+rVV10 refined 4.", "not_found": "In r²SCAN+rVV10 it distorted past our own limit of 0.40 Å rms. It ended 0.42 Å rms from that lattice's sites. That end lies at +166.4 meV per formula unit from the wurtzite phase."}}, "r²SCAN+rVV10_structure_of_the_wurtzite_phase": {"cell_A": [[10.12, 0.0, 0.0], [0.0, 11.685, 0.0], [0.0, 0.0, 10.465]], "fractional_positions": {"Al": "0.9933 0.0021 0.9936; 0.1642 0.2415 0.9939; 0.9874 0.0118 0.5024; 0.1502 0.2597 0.5097; 0.9824 0.1795 0.7469; 0.1413 0.4092 0.7403; 0.9820 0.6542 0.2623; 0.9893 0.4980 0.5095; 0.9977 0.6482 0.7382; 0.3371 0.1690 0.2622; 0.5100 0.4220 0.2604; 0.4928 0.2648 0.4876; 0.5154 0.9225 0.2745; 0.5319 0.9058 0.7500; 0.8186 0.2640 0.9789; 0.6783 0.0032 0.5005; 0.8400 0.2507 0.5078; 0.6701 0.1706 0.7327; 0.8318 0.4187 0.7408; 0.6743 0.4992 0.0091; 0.8190 0.9114 0.2710; 0.6759 0.4966 0.5024; 0.8396 0.7461 0.5059; 0.6885 0.6592 0.7426", "Sr": "0.9758 0.1632 0.2272; 0.1702 0.4042 0.2433; 0.1488 0.9298 0.2407; 0.1303 0.9011 0.7503; 0.3534 0.9938 0.9927; 0.3376 0.0010 0.5008; 0.3330 0.1588 0.7326; 0.5188 0.4032 0.7589; 0.3244 0.4951 0.9816; 0.3437 0.6978 0.7546; 0.7039 0.0139 0.0041; 0.8464 0.7619 0.9899", "Ti": "0.9876 0.4944 0.9853; 0.1628 0.7407 0.0267; 0.1482 0.7401 0.4877; 0.5105 0.2592 0.0194; 0.5230 0.7426 0.0163; 0.3415 0.6680 0.2543; 0.3199 0.4963 0.5142; 0.5223 0.7490 0.4999; 0.6575 0.1668 0.2655; 0.8200 0.4182 0.2474; 0.6729 0.6676 0.2657; 0.8361 0.9257 0.7176", "N": "0.9262 0.9753 0.1527; 0.1911 0.2091 0.1648; 0.9978 0.1734 0.4554; 0.1529 0.4277 0.4710; 0.9660 0.0345 0.6727; 0.1280 0.2606 0.6878; 0.9900 0.1667 0.9407; 0.1192 0.3945 0.9393; 0.9602 0.5082 0.1747; 0.1527 0.7090 0.2137; 0.9801 0.6506 0.4415; 0.1220 0.8995 0.4741; 0.9881 0.4933 0.6923; 0.1358 0.7140 0.6548; 0.0406 0.6445 0.9213; 0.1367 0.8946 0.9948; 0.3732 0.0121 0.2449; 0.4987 0.2572 0.2233; 0.3184 0.2139 0.4406; 0.5121 0.4255 0.4487; 0.3597 0.9466 0.7373; 0.5295 0.2301 0.6495; 0.3473 0.2231 0.9483; 0.5301 0.4107 0.0013; 0.3690 0.5196 0.2245; 0.5185 0.7592 0.2153; 0.3411 0.6708 0.4527; 0.5429 0.9003 0.4508; 0.3042 0.4852 0.6906; 0.5584 0.7555 0.6723; 0.3405 0.7060 0.0008; 0.5519 0.8725 0.9308; 0.6673 0.0054 0.2380; 0.7844 0.2729 0.1662; 0.6875 0.1666 0.4417; 0.8352 0.4115 0.4372; 0.6690 0.0076 0.6877; 0.8268 0.2609 0.6908; 0.6602 0.2001 0.9143; 0.8225 0.4224 0.9289; 0.6686 0.5083 0.2020; 0.8274 0.7469 0.2306; 0.6813 0.6590 0.4473; 0.8343 0.9146 0.4565; 0.7009 0.5126 0.6747; 0.8474 0.7416 0.6932; 0.6467 0.6392 0.9273; 0.8779 0.9341 0.8814"}}, "run_times": ["one phase's search with PET-MAD, and its r²SCAN+rVV10 relaxations in our DFT code, 6 runs (96 atoms): 204 to 470 s each on 8 vCPUs (AMD EPYC 9755, Intel Xeon).", "one route's r²SCAN+rVV10 relaxations and elastic bands in our DFT code, with starts and steps from PET-MAD (96 atoms): 376 s on 8 vCPUs (AMD EPYC 9755).", "r²SCAN+rVV10 single points in our DFT code, with a search for lower electronic states and Bader charges (96 atoms): 873 s on 8 vCPUs (AMD EPYC 9755).", "the phases, bands and saddle relaxed again in r²SCAN, in our DFT code, with steps from PET-MAD (96 atoms): 128 s on 8 vCPUs (AMD EPYC 9755).", "r²SCAN single points in our DFT code, with a search for lower electronic states (96 atoms): 151 s on 8 vCPUs (AMD EPYC 9755).", "the phases, bands and saddle relaxed again in PBEsol, in our DFT code, with steps from PET-MAD (96 atoms): 101 s on 8 vCPUs (AMD EPYC 9755).", "PBEsol single points in our DFT code, with a search for lower electronic states (96 atoms): 40 s on 8 vCPUs (AMD EPYC 9755).", "the phases, bands and saddle relaxed again in LDA, in our DFT code, with steps from PET-MAD (96 atoms): 93 s on 8 vCPUs (AMD EPYC 9755).", "LDA single points in our DFT code, with a search for lower electronic states (96 atoms): 38 s on 8 vCPUs (AMD EPYC 9755).", "HSE06 single points in our DFT code, with a search for lower electronic states (96 atoms): 37 s on one H100."]}